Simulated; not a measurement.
{"material": "amorphous Ge₂₄As₂₀Te₅₆", "nominal_atomic_percent": {"As": 20.0, "Ge": 24.0, "Te": 56.0}, "how_its_cells_were_made": "A learned potential (a NEP) cooled 6 melts of about 100 atoms (starting temperature 1200 K) at 0.7 K/ps, under 0.3 GPa, and another, PET-MAD, annealed them. VASP, in r²SCAN+rVV10 without spin, then relaxed each glass's atoms and volume at 0 K. The melts were cooled under a load, which was chosen to bring six trial glasses near their measured densities. So fast a quench leaves more disorder than a real glass has, and the composition may really crystallise or unmix.", "cell": "Number 6 of 6. One cell's values scatter about the glass's.", "atoms_in_the_cell": {"As": 20, "Ge": 24, "Te": 56}, "structure": {"method": "A learned potential's quench, last relaxed in r²SCAN+rVV10 by our DFT code.", "cubic_cell_side_angstrom": 14.807, "positions_angstrom": {"As": [[11.82, 3.85, 9.69], [1.76, 1.56, 1.64], [3.33, 3.55, 1.54], [1.76, 5.47, 1.9], [13.3, 0.17, 10.26], [5.75, 11.86, 2.25], [6.67, 2.6, 3.11], [10.52, 5.77, 3.69], [14.15, 2.04, 1.47], [13.96, 2.52, 9.9], [6.62, 7.14, 13.24], [1.33, 9.28, 6.55], [5.09, 11.98, 10.68], [8.37, 14.54, 0.56], [11.18, 3.45, 3.06], [8.27, 13.98, 4.38], [12.35, 8.87, 4.86], [7.94, 6.03, 11.45], [1.15, 9.87, 1.85], [2.19, 11.61, 0.25]], "Ge": [[10.96, 0.23, 9.48], [2.98, 11.41, 9.45], [9.42, 7.98, 11.65], [8.72, 2.53, 4.59], [2.87, 6.69, 3.8], [11.15, 13.72, 13.47], [12.79, 7.03, 10.68], [6.12, 0.29, 3.68], [7.94, 2.14, 1.08], [8.04, 9.8, 3.86], [10.51, 0.55, 7.09], [1.43, 14.33, 12.23], [1.21, 12.08, 11.07], [4.01, 14.35, 7.55], [8.06, 12.78, 2.27], [9.62, 10.46, 14.19], [14.06, 1.94, 7.49], [9.51, 11.53, 7.17], [4.83, 1.01, 10.83], [6.72, 6.53, 4.46], [5.16, 8.16, 1.16], [3.44, 3.57, 8.5], [6.48, 7.23, 9.86], [0.47, 0.29, 4.99]], "Te": [[6.0, 3.27, 9.34], [14.09, 8.89, 12.06], [3.01, 12.06, 6.94], [9.8, 12.79, 10.08], [10.82, 8.12, 9.42], [12.01, 11.32, 13.42], [11.05, 13.2, 5.65], [9.86, 9.0, 5.8], [13.83, 11.14, 10.09], [12.82, 0.78, 12.76], [12.48, 6.29, 5.34], [2.35, 7.11, 14.74], [2.59, 0.96, 9.27], [5.89, 10.49, 0.06], [13.52, 9.65, 7.16], [3.82, 9.11, 3.32], [1.35, 6.71, 5.93], [2.26, 13.5, 3.88], [4.64, 7.79, 11.59], [9.95, 10.97, 2.15], [2.17, 10.25, 12.84], [10.89, 14.54, 1.13], [9.97, 3.71, 0.71], [6.57, 2.67, 13.72], [10.34, 7.85, 14.09], [11.81, 2.7, 6.38], [5.65, 5.08, 14.66], [9.89, 2.3, 10.6], [14.56, 5.97, 9.06], [13.5, 8.7, 1.56], [6.13, 13.91, 9.11], [0.22, 11.52, 3.67], [1.24, 6.03, 11.45], [8.0, 10.18, 11.67], [2.55, 8.85, 8.9], [13.61, 4.43, 2.47], [5.91, 8.35, 6.11], [14.51, 14.16, 7.3], [7.71, 7.5, 2.26], [2.28, 2.6, 14.12], [4.3, 1.05, 5.42], [13.27, 0.39, 3.35], [14.28, 6.97, 14.34], [5.71, 5.84, 7.8], [7.16, 12.19, 5.9], [3.38, 4.2, 11.1], [1.1, 2.73, 5.8], [7.34, 9.55, 8.97], [4.12, 13.65, 12.55], [8.69, 5.1, 5.56], [8.69, 13.88, 12.51], [8.05, 1.48, 7.01], [0.43, 13.44, 14.58], [12.0, 4.98, 12.09], [4.7, 4.89, 4.29], [4.98, 14.25, 1.44]]}}, "density": {"method": "The volume that VASP's r²SCAN+rVV10 gave after the learned potential's quench.", "known_error": "It was about 4% under the measured density in 32 chalcogenide glasses and films.", "g_per_cm3": 5.31}, "thermal_conductivity": {"method": "Calculated by the harmonic theory of Allen and Feldman, in r²SCAN+rVV10 without spin, by our plane-wave PAW DFT code. That relaxed the cell's atoms again at its volume, to 0.003 eV/Å, and found its force constants by perturbation theory, at 300 eV and Γ. They were interpolated to 4×4×4 wavevectors. The long-ranged forces of the Born charges are left out in this cell, where the filled and empty levels at that k-point, which may be a defect's, lie within 0.5 eV, and the levels there are smeared by 0.05 eV. A mode's diffusivity sums its couplings to the others by the heat flux, and we gave that sum's delta function a Gaussian's standard deviation of 0.3 meV, which is four spacings of the lower half of the modes. The modes have Bose–Einstein statistics, and the structure is frozen at every temperature. Anharmonicity, the long free paths of sound waves, any electrons' heat and a film's interfaces are left out.", "known_error": "It usually reads low, and it failed its check on changes. For about 35 chalcogenide glasses and films at room temperature, it gave a median of about 0.75 of the measured value, and 0.6 to 1.15 for eight in ten. Most bulk selenides read about 0.7, as did Ge₂Sb₂Te₅, the best-measured film, while one laboratory's films and two Te-rich glasses mostly read high. It followed the changes among bulk Ge–Ga–Se glasses, but among like tellurides it did worse than assuming none. Other temperatures are unchecked, and many such glasses soften or crystallise below 600 K.", "at_300_k_w_per_m_k": 0.133, "along_x_y_and_z_at_300_k_w_per_m_k": [0.127, 0.136, 0.136], "by_temperature_w_per_m_k": {"100 K": 0.125, "150 K": 0.13, "200 K": 0.132, "250 K": 0.133, "300 K": 0.133, "400 K": 0.134, "500 K": 0.134, "600 K": 0.134}}, "run_times": ["r²SCAN+rVV10 relaxation, perturbation theory and Allen–Feldman sums in our DFT code (100 atoms): 2,710 s on 16 vCPUs (AMD EPYC)."]}